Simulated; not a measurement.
{"formula": "VGa", "space_group": "P2_1/m", "property": "electric field gradients and quadrupole couplings", "method": {"name": "r²SCAN", "program": "dft", "known_error": "In our tests on 74 crystals, none a known magnet or with a U, 83 quadrupole couplings lay typically 10% from the measured ones, but small ones can be far off, and in four salts with nearly degenerate d orbitals Fe's Mössbauer splittings were mostly 1.6 to 3 times too large."}, "notes": ["The gradients are for atoms at rest. Vzz is the tensor's principal value of largest size. A coupling is the size of eQVzz/h, for the isotope's tabulated quadrupole moment Q (Stone, IAEA, INDC(NDS)-0833, 2021).", "The gradients are those of the magnetic state, whose order, uneven filling of the orbitals or slight distortion can give a site a gradient or an asymmetry that the structure's symmetry forbids. Where it makes a site's atoms differ, the largest is given. An NQR line leaves out the hyperfine field of that order, which would split it.", "The remaining notes are on the crystal's structure and ground state.", "r²SCAN can give a metal moments that are too large, or that the real one lacks, and can choose the wrong order.", "r²SCAN's large moments on V made several metals' volumes over 5% too large in our tests."], "caution": "Some of these results are doubtful; see the notes after them.", "values": {"sites": {"V": {"Vzz_1e21_V_per_m2": 2.77, "asymmetry": 0.49, "isotope": "51V", "quadrupole_coupling_size_MHz": 3.48, "highest_NQR_line_MHz": 0.728}, "Ga": {"Vzz_1e21_V_per_m2": -4.18, "asymmetry": 0.94, "Vzz_axis": "along c", "isotope": "69Ga", "quadrupole_coupling_size_MHz": 17.3, "highest_NQR_line_MHz": 9.83}}}, "structure": {"cell": {"a": 2.731, "b": 4.441, "c": 4.759, "beta": 93.86}, "sites": [["V", "2e", 0.0808, 0.25, 0.3492], ["Ga", "2e", 0.5067, 0.25, 0.8374]], "relaxed_in": "r²SCAN", "starting_structure": "a calculated one from the Alexandria database"}, "ground_state": {"method": "r²SCAN", "program": "dft", "energy_above_hull_meV_per_atom": 0, "magnetic_order": "antiferromagnetic"}, "notes_on_the_results": {"notes": ["By Löwdin's projections, Ga's p orbital along the axis of Vzz holds 0.91 electrons, and the two across it 0.79 each on average. These counts move charge from anions to cations, so they compare only between sites with like neighbours, and to about 0.03 electron. In our tests an imbalance of under 0.2 electron followed the gradient poorly.", "At V, a coarser mesh of k-points may change the gradient by up to a quarter, or by 0.04 × 10²¹ V/m² where it is small.", "Where the asymmetry is near 1, Vzz's sign and axis say little."]}, "run_times": {"this_property": ["r²SCAN single point with electric field gradients, 2 runs (8 atoms, spin-polarised): 65 s (1,600 k-points) and 69 s (3,432 k-points) on 16 vCPUs (AMD EPYC).", "r²SCAN single point (8 atoms, 784 k-points, spin-polarised): 42 s on 16 vCPUs (Intel Xeon).", "Together these used 47 vCPU-minutes."]}}